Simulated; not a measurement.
{"formula": "La2YGa4", "space_group": "Immm", "property": "optical response and colour of a metal", "method": {"name": "r²SCAN", "program": "dft", "known_error": "In our tests on 21 metals, its reflectance near 633 nm missed the measured one by 4 percentage points in the median, but by 19 to 28 in copper, TiN and AuAl₂, and in an earlier test by 38 in VN."}, "notes": ["The spectrum is that of independent particles, without local fields or spin–orbit coupling. The free electrons' damping isn't calculated, but taken as 0.1 eV. The transitions between bands are smeared by 0.1 eV, and their lifetimes, which would smooth peaks and dips, are left out.", "A reflectance is a flat surface's at normal incidence, and the colour is that of its mirror reflection in daylight. They and ε are means over polarisations. The film is free-standing and has that mean ε, and the sunlight is AM1.5G. The sphere is far smaller than the wavelength, and a value for a range is a mean over photon energy.", "These are the figures of the magnetic order that is given, and can change much with that order. The plasma energy and colour can be far off if the moments are false. r²SCAN misplaces the f levels of La, so the transitions from or to them are unreliable.", "The lowest plasmon is taken as the first energy at which ε₁ rises through zero with an ε₂ under 2, or under 5 if that zero is sharp. The strongest peak of energy loss can lie far higher. Over 8 eV ε₁ often grazes zero, so the plasmon can be many eV wide, and another zero could have counted. Its energy hasn't been tested against measurement."], "caution": "The crystal's structure or ground state is in some doubt; see the notes after the results.", "structure": {"cell": {"a": 4.197, "b": 4.365, "c": 19.144}, "sites": [["La", "4i", 0, 0, 0.1851], ["Y", "2b", 0, 0.5, 0.5], ["Ga", "4i", 0, 0, 0.366], ["Ga", "4j", 0.5, 0, 0.4371]], "relaxed_in": "r²SCAN", "starting_structure": "a calculated one from the Alexandria database"}, "values": {"unscreened_plasma_energy_of_free_electrons_eV": 2.71, "least_unscreened_plasma_energy_over_polarisations_eV": 1.67, "polarisation_of_plasmon_and_onset": "along a", "lowest_plasmon_eV": 12.9, "interband_onset_eV": null, "reflectance_percent": {"450 nm": 47, "550 nm": 49, "633 nm": 49, "650 nm": 49}, "permittivity_at_633_nm": {"ε1": 3.6, "ε2": 18}, "interband_ε2": {"0.5 eV": 28, "0.75 eV": 26, "1 eV": 28, "1.25 eV": 25, "1.5 eV": 20, "2 eV": 18, "3 eV": 11, "5 eV": 9.1}, "colour_CIELAB": {"L*": 76, "a*": -2, "b*": 2, "C*": 3}, "sunlight_absorbed_by_an_opaque_piece_percent": 49, "daylight_through_a_10_nm_film_percent": 25, "width_of_hyperbolic_range_eV": 0.0, "absorption_of_a_small_sphere_in_water_um2_per_um3": {"400 to 700 nm": 16, "700 to 1350 nm": 5.5}, "mean_interband_ε2_from_800_to_2500_nm": 25}, "ground_state": {"method": "r²SCAN", "program": "dft", "energy_above_hull_meV_per_atom": 53, "magnetic_order": "ferromagnetic", "kind_of_order_is_decided_in_this_method": false}, "notes_on_the_results": {"notes": ["The free electrons' plasma energy is 2.71 eV (3.5 along a, 2.7 along b and 1.7 along c). The plasmon is given for light polarised along a, where the crystal conducts best. That polarisation's ε₁ first rises through zero at 0.63 eV, but with an ε₂ of 29 that is too damped to count as a plasmon. The lowest zero that is sharp, or has little loss, is the plasmon at 12.90 eV.", "For light polarised along a, the ε₂ of the transitions between bands is already over 1 at 0.3 eV, the lowest energy that is looked at, so no onset is given. A clear window, in which it stays under 1 just above the plasmon, is looked for only where the plasmon lies under 5 eV.", "At 633 nm, depending on the polarisation, it reflects 50% along a, 44% along b and 54% along c, a contrast of 10 points.", "The absorption of a small sphere of it in water has no strong, clear peak between 0.5 and 5 eV, but rises to 55 μm² per μm³ by 5 eV. The sphere's plasmon needs ε₁ near −3.5 and a small ε₂.", "From 2.20 eV to 3.38 eV, ε₁ is negative for one polarisation and positive for another, and that is the widest of several such stretches. But to count as hyperbolic it has to be larger in size than ε₂ in both, and no such range is 0.05 eV wide. Within that stretch it comes nearest at 2.48 eV, where ε is −3.9 + 19i along a, 3.1 + 15i along b and 0.34 + 15i along c.", "The remaining notes are on the crystal's structure and ground state.", "The magnetic order is undecided, since a rougher run with opposed spins, which are slight within the atomic spheres, ended near or below parallel spins and wasn't followed up. DFT often gives a metal weak moments that the real one lacks, so this one's may not be real."]}, "run_times": {"this_property": ["r²SCAN single point with independent-particle optics (7 atoms, 512 k-points, 123 bands, k·p interpolation between the k-points, spin-polarised): 73 s on 16 vCPUs (AMD EPYC)."]}}